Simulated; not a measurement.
{"formula": "Ca3Al2Si3O12", "space_group": "Ia-3d", "property": "relaxed structure and ground state", "method": {"name": "BLYP", "program": "dft", "in_general": "The crystal is relaxed with density functional theory in a plane-wave PAW code, using BLYP, a GGA functional, with spin. DFT starts from a learned potential's guess (PET-MAD or PET-OMat) where that lies near the starting structure, and from the starting structure too where the guess goes far. A few collinear magnetic orders are tried wherever a moment survives, and the relaxation keeps the starting symmetry unless such an order lowers it. All this is at 0 K, for perfectly ordered crystals, without zero-point energy, spin–orbit coupling, a Hubbard U or long-range dispersion forces."}, "structure": {"cell": {"a": 12.045}, "sites": [["Ca", "24c", 0.125, 0, 0.25], ["Al", "16a", 0, 0, 0], ["Si", "24d", 0.375, 0, 0.25], ["O", "96h", 0.0381, 0.044, 0.6516]], "relaxed_in": "BLYP", "starting_structure": "a measured one from the Crystallography Open Database", "before_relaxation": {"space_group": "Ia-3d", "cell": {"a": 11.847}, "sites": [["Ca", "24c", 0.125, 0, 0.25], ["Al", "16a", 0, 0, 0], ["Si", "24d", 0.375, 0, 0.25], ["O", "96h", 0.0382, 0.0453, 0.6514]]}}, "values": {"volume_Å3_per_atom": 10.92, "density_g_per_cm3": 3.42, "formation_energy_eV_per_atom": -3.134, "band_gap_eV": 5.01, "least_direct_gap_eV": 5.01, "magnetic_order": "none"}, "measured": ["Measured at 293 K: a = 11.847 Å (Geiger and Armbruster, American Mineralogist 82, 740, 1997; COD 9001868). The relaxed volume is 5.1% larger. In the measured cell, the relaxed fractional coordinates put every atom within 0.02 Å of its measured place."], "notes_on_the_results": {"notes": ["Relaxed Ca₃Al₂Si₃O₁₂: space group Ia-3d, 80 atoms in the primitive cell, 10.92 Å³ per atom, 3.42 g/cm³", "Neighbours: Ca has 8 O (4 at 2.35 and 4 at 2.54 Å). Al has 6 O at 1.96 Å [AlO₆ octahedron]. Si has 4 O at 1.67 Å [SiO₄ tetrahedron, angles 102 to 113°]. O has 1 Si at 1.67 Å, 1 Al at 1.96 Å (Si–O–Al 136°) and 2 Ca at 2.35 and 2.54 Å. The shortest Ca–Si distance is 3.01 Å, Ca–Al 3.37 Å, Al–Si 3.37 Å, Ca–Ca 3.69 Å and Si–Si 3.69 Å.", "Formation energy: −3.134 eV per atom, from fcc Ca (space group Fm-3m), fcc Al (space group Fm-3m), Si (space group Fd-3m) and O₂ molecules.", "Magnetism: no moments survive from a start with parallel spins.", "Band gap (BLYP): 5.01 eV, direct, at Γ."]}, "run_times": {"this_calculation": ["The learned potential PET-MAD, first guess at the structure, which DFT may not use (80 atoms): 11 s on 4 vCPUs (Intel Xeon).", "BLYP single point, 2 runs (80 atoms): 17 s (3×3×3 k-mesh, spin-polarised) and 18 s (4×4×4 k-mesh) on 16 vCPUs.", "BLYP relaxation (80 atoms, 3×3×3 k-mesh, 6 steps): 12 s on 16 vCPUs (AMD EPYC).", "BLYP single point with band energies, 2 runs (80 atoms, 3×3×3 k-mesh): 15 s (bands at 8 k-points) and 26 s (bands at 2 k-points) on 16 vCPUs.", "Together these used 24 vCPU-minutes."]}}